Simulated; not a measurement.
{"formula": "AsS", "space_group": "Pbcn", "property": "point defect", "of": {"defect": "interstitial H"}, "method": {"name": "r²SCAN+rVV10 supercell at one k-point, searched from several starting structures in PBEsol, corrected for its size, and set against HSE06's band edges", "program": "VASP 6.6.1, with our DFT code for the band edges and the permittivity, and pydefect 0.10.1 for the correction", "known_error": "Hydrogen's levels were 0.07 eV from measured ones on average in eight semiconductors; formation energies were 0.5 eV off for Schottky and Frenkel pairs, nearly all in halides, and a like calculation of neutral oxygen vacancies was 0.8 eV off."}, "notes": ["Charges from +1 to −1 were calculated, in a supercell of 128 atoms whose images lie 12.8 Å apart. There, at one mean-value k-point, away from Γ, VASP relaxed 14 defect structures with PBEsol, and then, with r²SCAN+rVV10, the best at each charge that the defect held. A relaxation stops, often at its first step in the second functional, once it is predicted to gain under 4 meV more in the first or 8 meV in the second, and that gain is counted. One that runs out of steps may have up to 50 meV left. The size correction (after Kumagai and Oba) uses a static permittivity of 8.9 to 16.7 by axis.", "H₂ is taken as no richer than at 1000 K and 1 bar, and all else is at 0 K. Steam and hydrogen's other gaseous compounds are counted only as solids at 0 K, so in a crystal that hydrogen reduces easily the true formation energy is higher.", "Only its likeliest places were calculated, so a lower one may have been missed. Only the nearest neighbours are listed, so longer bonds may be left out."], "caution": "The crystal's structure or ground state is in some doubt; see the notes after the results.", "values": {"host_band_gap_eV": 1.21, "stable_charges": [1, -1], "transition_levels": [{"charges": "+1/-1", "above_valence_band_eV": 0.81, "below_conduction_band_eV": 0.39}], "formation_energy_with_fermi_level_at_valence_band_top_eV": {"+1": 0.67, "-1": 2.3}, "formation_energy_with_fermi_level_in_mid_gap_eV": 1.27, "growth_for_these_energies": {"favours_the_defect": "most", "chemical_potentials_from_elements_at_0_K_eV": {"H": -0.71}, "in_equilibrium_with": ["H₂ gas at 1000 K and 1 bar"]}}, "structure": {"cell": {"a": 7.481, "b": 10.343, "c": 18.463}, "sites": [["As", "8d", 0.1215, 0.1419, 0.202], ["As", "8d", 0.1283, 0.3723, 0.7936], ["As", "8d", 0.13, 0.0904, 0.9069], ["As", "8d", 0.1363, 0.393, 0.0338], ["S", "8d", 0.1124, 0.3903, 0.5431], ["S", "8d", 0.1161, 0.0672, 0.666], ["S", "8d", 0.1339, 0.1153, 0.4487], ["S", "8d", 0.1354, 0.4175, 0.3257]], "relaxed_in": "r²SCAN+rVV10", "starting_structure": "a calculated one from the Open Quantum Materials Database"}, "ground_state": {"method": "r²SCAN+rVV10", "program": "our DFT code", "energy_above_hull_meV_per_atom": 24, "magnetic_order": "none"}, "notes_on_the_results": {"notes": ["Aligned by the mean electrostatic potential, HSE06's valence-band top lies 0.18 eV below r²SCAN+rVV10's, and its conduction-band bottom 0.29 eV above r²SCAN+rVV10's, whose gap is 0.74 eV with the supercell's settings. Unless it is said below, a deep level stays put while those edges move, so its depth changes by that edge's shift.", "The level (+1/−1) takes more than one electron at once (negative U), and there the charge 0 lies 0.36 eV higher by a hydrogen-like estimate.", "At a charge of +1, it has 1 S at 1.39 Å. At a charge of −1, it has 1 As at 1.52 Å.", "The remaining notes are on the crystal's structure and ground state.", "The crystal lies 24 meV per atom above another structure of this formula, a measured one (COD 4102905) in space group P2_1/c, made of separate As₄S₄ molecules.", "At its size, the gap in r²SCAN+rVV10 is typically 20 to 40% too narrow, by our tests, and can be under half the real one."]}, "run_times": {"this_property": ["Our DFT code, r²SCAN single point, 2 runs (64 atoms): 16 s (8 k-points) and 33 s (30 k-points) on 16 vCPUs (AMD EPYC).", "Our DFT code, r²SCAN single point with band energies, 5 runs (64 atoms): from 25 s (24 k-points, bands at 4 k-points) to 57 s (24 k-points, bands at 36 k-points) on 16 vCPUs (AMD EPYC), summing to 2.8 min.", "Our DFT code, HSE06 single point with band energies (64 atoms, 4 k-points, bands at 1 k-point): 9.2 min on 32 vCPUs (AMD EPYC).", "Our DFT code, r²SCAN DFPT Γ-point phonons, permittivity and Born charges with their ground state (64 atoms, 30 k-points, further k-points of its own for the field's response): 17 min on 16 vCPUs (AMD EPYC).", "pydefect, finite-size charge corrections, 14 runs: 2 to 4 s each on 4 vCPUs (AMD EPYC), summing to 40 s.", "Its runs, timed or not, include those on the perfect crystal, and any on an element, but not those behind its hull of competing phases."]}}